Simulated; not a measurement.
{"formula": "TlPbRuCl6", "space_group": "P-31c", "property": "Bader charges", "method": {"name": "r²SCAN+rVV10, with Bader's analysis of the density", "program": "our DFT code", "known_error": "In our tests on over 100 crystals, our DFT code's and VASP's mean charges of an element differed by 0.01 e in the median, and by about 0.3 e at most, in perchlorates, where our DFT code's match a calculation with all the electrons."}, "notes": ["A Bader charge is not an oxidation state: in a salt it's usually smaller, and in an alloy it also counts how the atoms share the space.", "Our own script averages the atoms' charges, and gives any maximum of the density on a bond between two like atoms of a non-metal or metalloid to those atoms.", "The values leave out spin–orbit coupling.", "The remaining notes are on the crystal's structure and ground state.", "Without a U, the gap in r²SCAN+rVV10 of a compound with moments on an open d shell can be several times too narrow.", "With spin–orbit coupling a gap in r²SCAN+rVV10 is usually too narrow, so it needn't be nearer the real one than the gap without.", "The magnetic orders were compared without spin–orbit coupling, which is strong on Ru, and can change which is lowest.", "r²SCAN+rVV10 can choose the wrong magnetic order, or give one to a crystal that really has none."], "caution": "The crystal's structure or ground state is in some doubt; see the notes after the results.", "values": {"mean_charges_e": {"Tl": 0.78, "Pb": 1.34, "Ru": 1.22, "Cl": -0.56}, "mean_basin_volumes_Å3": {"Tl": 31.9, "Pb": 25.3, "Ru": 13.5, "Cl": 31.2}}, "structure": {"cell": {"a": 7.036, "c": 12.266}, "sites": [["Tl", "2b", 0, 0, 0], ["Pb", "2c", "1/3", "2/3", 0.25], ["Ru", "2d", "2/3", "1/3", 0.25], ["Cl", "12i", 0.0548, 0.3957, 0.6378]], "relaxed_in": "r²SCAN+rVV10", "starting_structure": "a calculated one from the Alexandria database"}, "ground_state": {"method": "r²SCAN+rVV10", "program": "our DFT code", "energy_above_hull_meV_per_atom": 90, "magnetic_order": "ferromagnetic", "kind_of_order_is_decided_in_this_method": false}, "notes_on_the_results": {"notes": ["The remaining notes are on the crystal's structure and ground state.", "The magnetic order is undecided, since the lowest states are too close to rank with confidence.", "The gap depends on the order: in r²SCAN+rVV10 and on the same k-points, another state, with opposed spins and no net moment, has a gap that is 0.07 eV wider."]}, "run_times": {"this_property": ["Our DFT code, r²SCAN+rVV10 single point with Bader charges (18 atoms, 96 k-points, spin-polarised): 3.0 min on 16 vCPUs (Intel Xeon)."]}}